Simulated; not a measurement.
{"formula": "Y2Si2O7", "space_group": "P2_1/m", "property": "point defect", "of": {"defect": "Mg on Y's site"}, "method": {"name": "r²SCAN supercell at one k-point, searched from several starting structures in PBEsol, corrected for its size, and set against HSE06's band edges", "program": "VASP 6.6.1, with our DFT code for the band edges and the permittivity, and pydefect 0.10.1 for the correction", "known_error": "Twenty-four acceptors' levels were 0.26 eV from measured ones on average, and mostly too deep, and localised holes were up to 0.8 eV too deep; formation energies were 0.5 eV off for Schottky and Frenkel pairs, nearly all in halides, and a like calculation of neutral oxygen vacancies was 0.8 eV off."}, "notes": ["Charges from +1 to −1 were calculated, in a supercell of 66 atoms whose images lie 9.5 Å apart. There, at one mean-value k-point, away from Γ, VASP relaxed nine defect structures with PBEsol, and then, with r²SCAN, the best at each charge that the defect held. A relaxation stops, often at its first step in the second functional, once it is predicted to gain under 4 meV more in the first or 8 meV in the second, and that gain is counted. One that runs out of steps may have up to 50 meV left. The size correction (after Kumagai and Oba) uses a static permittivity of 8.8 to 10.1 by axis.", "The remaining notes are on the crystal's structure and ground state.", "A real form can lie above another if it is made at high pressure or temperature. DFT can also misrank two forms, as r²SCAN puts rutile above anatase, and hcp Co above bcc.", "The gap in r²SCAN is typically 20 to 30% too narrow, by our tests."], "caution": "Some of these results are doubtful; see the notes after them.", "values": {"host_band_gap_eV": 7.07, "stable_charges": [0, -1], "further_charges_may_be_stable": true, "transition_levels": [{"charges": "0/-1", "above_valence_band_eV": 1.84, "below_conduction_band_eV": 5.23, "kind": "hole localised at the defect"}], "formation_energy_with_fermi_level_at_valence_band_top_eV": {"0": 2.16, "-1": 4.0}, "formation_energy_with_fermi_level_in_mid_gap_eV": 0.47, "growth_for_these_energies": {"favours_the_defect": "most", "chemical_potentials_from_elements_at_0_K_eV": {"Mg": -4.99, "Y": -8.35}, "in_equilibrium_with": ["O₂ gas at 1000 K and 1 bar", "solid MgSiO₃ from the Materials Project"]}, "unpaired_electrons": {"0": 1, "-1": 0}, "capture_of_a_carrier": {"charge_before": 0, "captures": "electron", "zero_phonon_line_eV": 5.23, "relaxation_energy_eV": 1.46, "mean_phonon_energy_meV": 65, "huang_rhys_factor": 22.5, "classical_barrier_to_nonradiative_capture_eV": 2.42, "emission_peak_if_radiative_eV": 3.76, "emission_width_at_300_K_eV": 0.79}}, "structure": {"cell": {"a": 5.039, "b": 8.074, "c": 7.342, "beta": 108.82}, "sites": [["Y", "4f", 0.2296, 0.0079, 0.2521], ["Si", "2e", 0.1532, 0.25, 0.5732], ["Si", "2e", 0.7131, 0.25, 0.1326], ["O", "2e", 0.4279, 0.25, 0.1856], ["O", "2e", 0.9288, 0.25, 0.6872], ["O", "2e", 0.9897, 0.25, 0.3354], ["O", "4f", 0.2173, 0.5847, 0.9663], ["O", "4f", 0.3305, 0.0805, 0.5934]], "relaxed_in": "r²SCAN", "starting_structure": "a calculated one from the Materials Project"}, "ground_state": {"method": "r²SCAN", "program": "our DFT code", "energy_above_hull_meV_per_atom": 6, "magnetic_order": "none"}, "notes_on_the_results": {"notes": ["Aligned by the mean electrostatic potential, HSE06's valence-band top lies 0.82 eV below r²SCAN's, and its conduction-band bottom 0.27 eV above r²SCAN's, whose gap is 5.98 eV with the supercell's settings. Unless it is said below, a deep level stays put while those edges move, so its depth changes by that edge's shift.", "At the level (0/−1) the hole is localised on a single O (one with 1 Mg, 1 Si and 1 Y neighbours). Its energy is taken from the orbital that it empties, in the distorted cell with that orbital filled, since r²SCAN would spread it out, and moves with the valence-band top from r²SCAN to HSE06. It isn't known whether the defect can turn positive, since no starting structure put a second hole into the first one's distortion.", "At a charge of −1, it has 5 O at 1.99 to 2.44 Å, where Y had 7 O at 2.21 to 2.48 Å (of which 2 O are now 2.73 to 2.80 Å away), and lies 0.3 Å off the site. At a charge of 0 the defect has the localised hole. 74% of its orbital is on one O, with 16% on another O nearby. The first O's bond to Si, of 1.60 Å, lengthens by 0.05 Å, its bond to Y, of 2.16 Å, lengthens by 0.17 Å, and its bond to Mg, of 2.44 Å, lengthens by 0.46 Å. The O moves 0.30 Å relative to those neighbours.", "At a charge of 0 the defect can capture an electron from the conduction-band bottom, which frees 5.23 eV. The atoms then move, by 3.4 amu^½ Å in mass-weighted distance, and give 1.46 eV to phonons, so the emission peaks at 3.76 eV. Of that relaxation, 0.45 eV is the correction for the cell's size, mostly for the ions' polarisation beyond it. The motion and its forces are only those within the cell. By the forces that set off that motion, the phonons' mean energy is 65 meV, and so the Huang–Rhys factor is 23. That makes the band 0.73 eV wide at half its height in the cold, and 0.79 eV at 300 K. The two states' parabolas cross 2.4 eV up, which is the classical barrier to capture without light. Any error in HSE06's gap passes into these energies. Stiff modes rule the phonons' mean energy, so the Huang–Rhys factor is a lower bound. The electron is taken from its band's edge, though by this method it first traps itself in this crystal, by 0.76 eV, which would lower the zero-phonon line by as much. In our tests in GaN, this method's emission peaks were 0.15 to 0.9 eV too low.", "These further numbers aren't settled. A state at a charge of +1 isn't counted, since this method can't put a further, loosely held hole on the same footing as the trapped first one. If it is counted, then by r²SCAN's own states, at +1, 0 and −1, without the trapped one, (+1/−1) lies 0.56 eV above the valence-band top. A carrier in a wide orbital is counted from its band edge there, and moves with it from r²SCAN to HSE06. The energy of so spread a hole depends on the cell. At its one k-point, the perfect crystal's highest filled level lies 0.03 eV below the valence-band top.", "By this method a hole also traps itself in the perfect crystal, by 1.05 eV, so no more than the rest of its depth binds it to the defect.", "O₂ is taken as no richer than at 1000 K and 1 bar, and all else is at 0 K. With the Fermi level less than 3.07 eV below the conduction-band bottom its energy is below zero, so it would form until it had pushed the Fermi level back.", "Only the nearest neighbours are listed, so longer bonds may be left out. HSE06 often makes so wide a gap too narrow, by a few tenths of an eV or, in the widest, by over 2 eV, so levels may lie further from one edge or both than is given, and one just inside the true gap may be missed. The edges' error also passes into the formation energies of charged states, and of those with a shallow or localised carrier.", "The remaining notes are on the crystal's structure and ground state.", "The crystal lies 6 meV per atom above another structure of this formula, a measured one (COD 2013549) in space group C2/m."]}, "run_times": {"this_property": ["Our DFT code, r²SCAN single point (22 atoms, 36 k-points): 6 s on 4 vCPUs (AMD EPYC 9R45).", "Our DFT code, HSE06 single point with band energies (22 atoms, 24 k-points, bands at 1 k-point): 43 s on 16 vCPUs (AMD EPYC).", "Our DFT code, r²SCAN single point with band energies (22 atoms, 72 k-points, bands at 4 k-points): 31 s on 4 vCPUs (Intel Xeon Platinum 8259CL).", "Our DFT code, r²SCAN DFPT Γ-point phonons, permittivity and Born charges with their ground state (22 atoms, 36 k-points, further k-points of its own for the field's response): 3.3 min on 4 vCPUs (Intel Xeon Platinum 8259CL).", "pydefect, finite-size charge corrections, 18 runs: 2 to 4 s each on 4 vCPUs (AMD EPYC), summing to 56 s.", "Its runs, timed or not, include those on the perfect crystal, and any on an element, but not those behind its hull of competing phases."]}}